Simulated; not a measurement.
{"formula": "Cu2CdGeS4", "space_group": "Pmn2_1", "property": "shifts of the vibrations at Γ with pressure", "method": {"name": "harmonic modes at Γ, from force constants by perturbation theory in r²SCAN, in cells with 2% less and more volume, with the shape and atoms relaxed", "program": "The DFT code, with our own scripts for the modes and their slopes", "known_error": "In our tests on 14 insulators without moments, half of 62 measured slopes, all under 10 cm⁻¹ per GPa, were met within 0.4, and nine in ten within 1.1."}, "notes": ["A Grüneisen parameter is −d ln ν/d ln V, and a slope is that times the frequency over the bulk modulus, both at zero pressure and 0 K.", "Under 50 cm⁻¹ neither a Grüneisen parameter nor a slope counts as a value, since a small error in the forces can change them much.", "In our tests, two codes' Grüneisen parameters differed by up to 0.15 for lines above 170 cm⁻¹, and mostly by up to 0.4 for those from 90 to 150, and none under 90 was compared. For a line near 90 cm⁻¹ that pressure softens fast, they were −5.9 and −4.4.", "Polar modes are taken at their transverse frequencies.", "The remaining notes are on the crystal's structure and ground state.", "r²SCAN puts Cu's and Ag's filled d levels too high, so such a compound's gap is typically 0.6 to 1.1 eV too narrow, and can close."], "values": {"highest_mode_slope_cm-1_per_GPa": 7.0, "highest_mode_gruneisen_parameter": 1.38, "least_gruneisen_parameter_of_modes_from_50_cm-1": -1.1, "modes": [{"frequency_cm-1": 49, "symmetry": "A2", "allowed_in": "Raman", "gruneisen_parameter": null, "slope_cm-1_per_GPa": null, "kinetic_energy_and_motion": "Cd 68%, S 17%"}, {"frequency_cm-1": 57, "symmetry": "A2", "allowed_in": "Raman", "gruneisen_parameter": -1.1, "slope_cm-1_per_GPa": -0.8, "kinetic_energy_and_motion": "Cu 78%, S 22%"}, {"frequency_cm-1": 60, "symmetry": "A1", "allowed_in": "Raman and infrared", "gruneisen_parameter": -0.6, "slope_cm-1_per_GPa": -0.5, "kinetic_energy_and_motion": "Cd 65%, Cu 17%, S 16%"}, {"frequency_cm-1": 61, "symmetry": "B1", "allowed_in": "Raman and infrared", "gruneisen_parameter": -1.1, "slope_cm-1_per_GPa": -0.9, "kinetic_energy_and_motion": "Cd 45%, Cu 40%"}, {"frequency_cm-1": 69, "symmetry": "B2", "allowed_in": "Raman and infrared", "gruneisen_parameter": 0.4, "slope_cm-1_per_GPa": 0.3, "kinetic_energy_and_motion": "Cd 72%"}, {"frequency_cm-1": 75, "symmetry": "A1", "allowed_in": "Raman and infrared", "gruneisen_parameter": 0.0, "slope_cm-1_per_GPa": 0.0, "kinetic_energy_and_motion": "Cu 47%, Cd 33%"}, {"frequency_cm-1": 78, "symmetry": "B1", "allowed_in": "Raman and infrared", "gruneisen_parameter": 0.9, "slope_cm-1_per_GPa": 0.9, "kinetic_energy_and_motion": "Cu 85%"}, {"frequency_cm-1": 81, "symmetry": "B2", "allowed_in": "Raman and infrared", "gruneisen_parameter": 0.0, "slope_cm-1_per_GPa": 0.0, "kinetic_energy_and_motion": "Cd 52%, Cu 20%"}, {"frequency_cm-1": 82, "symmetry": "A2", "allowed_in": "Raman", "gruneisen_parameter": 0.9, "slope_cm-1_per_GPa": 1.0, "kinetic_energy_and_motion": "Cu 85%"}, {"frequency_cm-1": 93, "symmetry": "A1", "allowed_in": "Raman and infrared", "gruneisen_parameter": 0.6, "slope_cm-1_per_GPa": 0.7, "kinetic_energy_and_motion": "Cd 39%, Ge 26%, Cu 23%"}, {"frequency_cm-1": 96, "symmetry": "A2", "allowed_in": "Raman", "gruneisen_parameter": 1.1, "slope_cm-1_per_GPa": 1.4, "kinetic_energy_and_motion": "Cu 81%"}, {"frequency_cm-1": 100, "symmetry": "B2", "allowed_in": "Raman and infrared", "gruneisen_parameter": 0.9, "slope_cm-1_per_GPa": 1.2, "kinetic_energy_and_motion": "Cu 56%, Ge 22%, S 15%"}, {"frequency_cm-1": 109, "symmetry": "A1", "allowed_in": "Raman and infrared", "gruneisen_parameter": 1.4, "slope_cm-1_per_GPa": 2.1, "kinetic_energy_and_motion": "Cu 71%, Ge 18%"}, {"frequency_cm-1": 109, "symmetry": "B1", "allowed_in": "Raman and infrared", "gruneisen_parameter": 1.2, "slope_cm-1_per_GPa": 1.8, "kinetic_energy_and_motion": "Cu 76%"}, {"frequency_cm-1": 129, "symmetry": "B2", "allowed_in": "Raman and infrared", "gruneisen_parameter": 2.3, "slope_cm-1_per_GPa": 4.0, "kinetic_energy_and_motion": "Cu 84%"}, {"frequency_cm-1": 145, "symmetry": "B2", "allowed_in": "Raman and infrared", "gruneisen_parameter": 1.8, "slope_cm-1_per_GPa": 3.5, "kinetic_energy_and_motion": "Cu 48%, Ge 32%, S 18%"}, {"frequency_cm-1": 149, "symmetry": "A2", "allowed_in": "Raman", "gruneisen_parameter": 1.1, "slope_cm-1_per_GPa": 2.2, "kinetic_energy_and_motion": "Ge 45%, Cd 22%, S 21%"}, {"frequency_cm-1": 153, "symmetry": "A1", "allowed_in": "Raman and infrared", "gruneisen_parameter": 2.2, "slope_cm-1_per_GPa": 4.5, "kinetic_energy_and_motion": "Cu 45%, Ge 34%, S 16%"}, {"frequency_cm-1": 153, "symmetry": "B1", "allowed_in": "Raman and infrared", "gruneisen_parameter": 1.8, "slope_cm-1_per_GPa": 3.5, "kinetic_energy_and_motion": "Cu 35%, Ge 30%, Cd 21%"}, {"frequency_cm-1": 162, "symmetry": "A1", "allowed_in": "Raman and infrared", "gruneisen_parameter": 2.0, "slope_cm-1_per_GPa": 4.3, "kinetic_energy_and_motion": "Cu 51%, Ge 29%"}, {"frequency_cm-1": 170, "symmetry": "B2", "allowed_in": "Raman and infrared", "gruneisen_parameter": 1.63, "slope_cm-1_per_GPa": 3.6, "kinetic_energy_and_motion": "Ge 41%, Cu 35%, S 17%"}, {"frequency_cm-1": 235, "symmetry": "A2", "allowed_in": "Raman", "gruneisen_parameter": 2.97, "slope_cm-1_per_GPa": 9.2, "kinetic_energy_and_motion": "S 78%, Cu 22%; stretches Cu–S"}, {"frequency_cm-1": 244, "symmetry": "A1", "allowed_in": "Raman and infrared", "gruneisen_parameter": 1.8, "slope_cm-1_per_GPa": 5.8, "kinetic_energy_and_motion": "S 83%; stretches Cu–S"}, {"frequency_cm-1": 248, "symmetry": "B1", "allowed_in": "Raman and infrared", "gruneisen_parameter": 2.33, "slope_cm-1_per_GPa": 7.6, "kinetic_energy_and_motion": "S 74%, Cu 18%; stretches Cu–S"}, {"frequency_cm-1": 251, "symmetry": "A2", "allowed_in": "Raman", "gruneisen_parameter": 1.71, "slope_cm-1_per_GPa": 5.6, "kinetic_energy_and_motion": "S 89%"}, {"frequency_cm-1": 253, "symmetry": "B2", "allowed_in": "Raman and infrared", "gruneisen_parameter": 1.84, "slope_cm-1_per_GPa": 6.1, "kinetic_energy_and_motion": "S 92%; stretches Cu–S"}, {"frequency_cm-1": 259, "symmetry": "B1", "allowed_in": "Raman and infrared", "gruneisen_parameter": 1.85, "slope_cm-1_per_GPa": 6.3, "kinetic_energy_and_motion": "S 88%; stretches Cu–S"}, {"frequency_cm-1": 262, "symmetry": "A1", "allowed_in": "Raman and infrared", "gruneisen_parameter": 1.5, "slope_cm-1_per_GPa": 5.2, "kinetic_energy_and_motion": "S 82%"}, {"frequency_cm-1": 269, "symmetry": "B2", "allowed_in": "Raman and infrared", "gruneisen_parameter": 1.23, "slope_cm-1_per_GPa": 4.3, "kinetic_energy_and_motion": "S 78%"}, {"frequency_cm-1": 276, "symmetry": "B1", "allowed_in": "Raman and infrared", "gruneisen_parameter": 1.91, "slope_cm-1_per_GPa": 6.9, "kinetic_energy_and_motion": "S 96%; stretches Cu–S"}, {"frequency_cm-1": 277, "symmetry": "A2", "allowed_in": "Raman", "gruneisen_parameter": 2.16, "slope_cm-1_per_GPa": 7.8, "kinetic_energy_and_motion": "S 86%; stretches Cu–S"}, {"frequency_cm-1": 284, "symmetry": "A1", "allowed_in": "Raman and infrared", "gruneisen_parameter": 1.39, "slope_cm-1_per_GPa": 5.2, "kinetic_energy_and_motion": "S 92%"}, {"frequency_cm-1": 285, "symmetry": "B2", "allowed_in": "Raman and infrared", "gruneisen_parameter": 1.46, "slope_cm-1_per_GPa": 5.5, "kinetic_energy_and_motion": "S 91%"}, {"frequency_cm-1": 291, "symmetry": "B1", "allowed_in": "Raman and infrared", "gruneisen_parameter": 1.95, "slope_cm-1_per_GPa": 7.4, "kinetic_energy_and_motion": "S 89%; stretches Cu–S"}, {"frequency_cm-1": 294, "symmetry": "A2", "allowed_in": "Raman", "gruneisen_parameter": 1.86, "slope_cm-1_per_GPa": 7.2, "kinetic_energy_and_motion": "S 92%; stretches Cu–S"}, {"frequency_cm-1": 295, "symmetry": "B2", "allowed_in": "Raman and infrared", "gruneisen_parameter": 1.52, "slope_cm-1_per_GPa": 5.9, "kinetic_energy_and_motion": "S 91%"}, {"frequency_cm-1": 295, "symmetry": "A1", "allowed_in": "Raman and infrared", "gruneisen_parameter": 1.46, "slope_cm-1_per_GPa": 5.6, "kinetic_energy_and_motion": "S 88%"}, {"frequency_cm-1": 337, "symmetry": "A1", "allowed_in": "Raman and infrared", "gruneisen_parameter": 1.52, "slope_cm-1_per_GPa": 6.7, "kinetic_energy_and_motion": "S 98%; stretches Ge–S"}, {"frequency_cm-1": 337, "symmetry": "B2", "allowed_in": "Raman and infrared", "gruneisen_parameter": 1.54, "slope_cm-1_per_GPa": 6.8, "kinetic_energy_and_motion": "S 98%; stretches Ge–S"}, {"frequency_cm-1": 365, "symmetry": "B1", "allowed_in": "Raman and infrared", "gruneisen_parameter": 1.47, "slope_cm-1_per_GPa": 7.0, "kinetic_energy_and_motion": "S 74%, Ge 26%; stretches Ge–S"}, {"frequency_cm-1": 367, "symmetry": "A1", "allowed_in": "Raman and infrared", "gruneisen_parameter": 1.54, "slope_cm-1_per_GPa": 7.4, "kinetic_energy_and_motion": "S 74%, Ge 26%; stretches Ge–S"}, {"frequency_cm-1": 367, "symmetry": "B2", "allowed_in": "Raman and infrared", "gruneisen_parameter": 1.49, "slope_cm-1_per_GPa": 7.2, "kinetic_energy_and_motion": "S 71%, Ge 29%; stretches Ge–S"}, {"frequency_cm-1": 368, "symmetry": "A2", "allowed_in": "Raman", "gruneisen_parameter": 1.34, "slope_cm-1_per_GPa": 6.5, "kinetic_energy_and_motion": "S 70%, Ge 29%; stretches Ge–S"}, {"frequency_cm-1": 373, "symmetry": "A1", "allowed_in": "Raman and infrared", "gruneisen_parameter": 1.4, "slope_cm-1_per_GPa": 6.9, "kinetic_energy_and_motion": "S 75%, Ge 24%; stretches Ge–S"}, {"frequency_cm-1": 388, "symmetry": "B2", "allowed_in": "Raman and infrared", "gruneisen_parameter": 1.38, "slope_cm-1_per_GPa": 7.0, "kinetic_energy_and_motion": "S 74%, Ge 26%; stretches Ge–S"}], "bulk_modulus_GPa": 76, "percent_change_of_axes_for_1_percent_of_volume": {"a": 0.32, "b": 0.39, "c": 0.29}}, "structure": {"cell": {"a": 7.698, "b": 6.536, "c": 6.293}, "sites": [["Cu", "4b", 0.2494, 0.172, 0], ["Cd", "2a", 0, 0.3423, 0.498], ["Ge", "2a", 0, 0.6776, 0.9958], ["S", "2a", 0, 0.3451, 0.9027], ["S", "2a", 0, 0.7047, 0.3523], ["S", "4b", 0.2304, 0.8449, 0.863]], "relaxed_in": "r²SCAN", "starting_structure": "a measured one from the Crystallography Open Database"}, "ground_state": {"method": "r²SCAN", "program": "dft", "energy_above_hull_meV_per_atom": 0, "magnetic_order": "none"}, "notes_on_the_results": {"notes": ["A separate calculation of its harmonic spectrum, by frozen waves, found no imaginary mode at its own wavevectors."]}, "run_times": {"this_property": ["r²SCAN relaxation in a fixed cell, 6 runs (16 atoms, 120 k-points): from 17 s (2 steps) to 36 s (5 steps) on 16 vCPUs (AMD EPYC), summing to 2.7 min.", "r²SCAN DFPT Γ-point phonons with their ground state, 4 runs (16 atoms): from 80 s (72 k-points) to 3.8 min (300 k-points) on 16 vCPUs (AMD EPYC), summing to 12 min.", "Together these used 4.0 vCPU-hours."]}}